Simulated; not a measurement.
{"formula": "K3GdP2", "space_group": "Ibam", "property": "Bader charges", "method": {"name": "r²SCAN+rVV10, with Bader's analysis of the density", "program": "our DFT code", "known_error": "In our tests on over 100 crystals, our DFT code's and VASP's mean charges of an element differed by 0.01 e in the median, and by about 0.3 e at most, in perchlorates, where our DFT code's match a calculation with all the electrons."}, "notes": ["A Bader charge is not an oxidation state: in a salt it's usually smaller, and in an alloy it also counts how the atoms share the space.", "Our own script averages the atoms' charges, and gives any maximum of the density on a bond between two like atoms of a non-metal or metalloid to those atoms.", "The remaining notes are on the crystal's structure and ground state.", "The gap in r²SCAN+rVV10 is typically 20 to 30% too narrow, by our tests.", "r²SCAN+rVV10 can choose the wrong magnetic order, or give one to a crystal that really has none."], "caution": "The crystal's structure or ground state is in some doubt; see the notes after the results.", "values": {"mean_charges_e": {"K": 0.75, "Gd": 1.58, "P": -1.92}, "mean_basin_volumes_Å3": {"K": 26.2, "Gd": 20.5, "P": 53.1}}, "structure": {"cell": {"a": 7.742, "b": 14.922, "c": 7.138}, "sites": [["K", "4a", 0, 0, 0.25], ["K", "8j", 0.2101, 0.3071, 0], ["Gd", "4b", 0.5, 0, 0.25], ["P", "8j", 0.1958, 0.5987, 0]], "relaxed_in": "r²SCAN+rVV10", "starting_structure": "a calculated one from the Open Quantum Materials Database"}, "ground_state": {"method": "r²SCAN+rVV10", "program": "our DFT code", "energy_above_hull_meV_per_atom": 57, "magnetic_order": "ferromagnetic", "kind_of_order_is_decided_in_this_method": false}, "notes_on_the_results": {"notes": ["The remaining notes are on the crystal's structure and ground state.", "The magnetic order is undecided, since the lowest states are too close to rank with confidence.", "The gap depends on the order: in r²SCAN+rVV10 and on the same k-points, another state, with opposed spins and no net moment, has a gap that is 0.05 eV wider."]}, "run_times": {"this_property": ["Our DFT code, r²SCAN+rVV10 single point with Bader charges (12 atoms, 128 k-points, spin-polarised): 53 s on 16 vCPUs (Intel Xeon)."]}}